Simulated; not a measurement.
{"material": "amorphous SiO₂/largely crystalline HfO₂ with an oxide layer of 50% Al and 50% Be, at 3.6×10¹⁴ cations/cm²", "family": "thinner and thicker dipole layers between amorphous silica and largely crystalline hafnia", "design": {"dopant": "Be", "codopant": "Al", "share": 50, "cations": 4}, "added_cations_1e14_per_cm2": {"Al": 1.81, "Be": 1.81}, "method": "Learned potentials made this structure. NEP89 quenched the two films, and PET-MAD relaxed them, and then, with every mass set to 25 u, melted the middle of the stack at 5000 K, held it at 3200 K for 4.5 ps, cooled it to 1400 K in 9 ps and then to 100 K, and relaxed it. r²SCAN at 500 eV (PAW, Γ point, dipole correction) then relaxed it for up to 12 steps, towards 0.12 eV/Å. Atoms tagged 0 stayed where the potentials put them, and those tagged 2 moved as one body. The undoped stacks' and crystalline oxides' values were calculated beforehand in the DFT code, with the same PAW files. A threshold shift is the vacuum step of a blank, which is the same stack with a layer of HfO₂, less this stack's. The blank's layer has as many cations as this one. What HSE06 adds to the blank is taken from a blank with eight. No cell was tested for whether bonds still join the silica to the hafnia.", "check_against_measurements": "At this dose the method failed its check. With La, Al and Y, mean shifts from the blank were 0.165 V off, where predicting no shift gives 0.166, though the three came out in the measured order. From the stack with no layer, which wasn't the check's zero, they were 0.05 V off. The measured values were interpolated or scaled from other doses, and the other elements and quantities are unchecked at this one. Measured with Al alone, in other stacks: +40 mV for each 10¹⁴/cm² (Suarez-Segovia et al., IEEE Electron Device Letters), and +0.12 V for 0.56 nm of its oxide (Zheng et al., IEEE Transactions on Electron Devices, 2022). No measured shift was compared for Be.", "limits": "There is no silicon channel, gate metal or fixed charge, and the layer was put at the interface by hand. The potentials have no explicit long-range electrostatics. PET-MAD's energies favour large dipoles more than r²SCAN's do, so it probably exaggerates differences between layers. The slab's free faces can set its gap. The melt's height is fixed by an assumed volume for each oxide, which the added thickness mostly repeats.", "note": "This is one small glass. Its step scatters from glass to glass by 0.6 to 1.2 V, depending on the layer, so only the mean of many is a prediction. A state's shares are as the DFT code divides it among the atoms, and another division would give other shares.", "zero_of_the_shifts": "The blank only adds HfO₂ to HfO₂, which should shift nothing, yet its vacuum step lies 0.21 ± 0.05 V from that of the stack with no layer, for an unknown cause. So the zero of these shifts is unsure by about that much, and those from the blank were mostly more negative than the measured ones.", "threshold_shift_of_all_cells_V": {"mean": 0.135, "standard_error": 0.071, "cells": 126, "mean_from_the_stack_with_no_layer": 0.341}, "r2SCAN": {"vacuum_step_hafnia_less_silica_eV": -1.956, "slab_gap_eV": 3.769, "highest_filled_state_shares": {"Si": 0.0, "O": 0.94, "Hf": 0.06, "Be": 0.0, "Al": 0.0}, "lowest_empty_state_shares": {"Si": 0.0, "O": 0.42, "Hf": 0.58, "Be": 0.0, "Al": 0.0}, "threshold_shift_V": 0.794, "largest_force_left_eV_per_angstrom": 0.118, "dopants": {"Al": {"effective_coordination_number": 3.66, "oxygen_bond_angstrom": 1.783, "share_of_its_oxygens_on_Si": 0.71, "share_of_its_oxygens_on_Hf": 0.29}, "Be": {"effective_coordination_number": 3.78, "oxygen_bond_angstrom": 1.645, "share_of_its_oxygens_on_Si": 0.29, "share_of_its_oxygens_on_Hf": 0.86}}, "Si_O_Si_bridges": 42, "oxygens_on_one_Si": 12, "O_O_bonds": 0}, "structure_from_the_learned_potentials": {"cell_angstrom": [10.5, 10.5, 28.0], "elements": "Si Si O O Si O O Si O Si Si Si O O O O Si Si O O O O Si O O O O O Si O Si O O O O O Si O Si O Si O O O O O O O O O Si O Si Si Si Si O Si O O O O O Si Si O O O O O O Si O Hf O Hf O O O O O O O O O Hf O Hf Hf O O O O O O Hf Hf O Hf Hf O O O O O O Hf Hf O Hf Hf Hf O O Hf O Hf O O Hf O Hf O O Hf Hf O Hf O O O O O O Hf O O O O Hf O Hf O O Be O O Be O Al O O Al", "tags": "011000010001101000101101010110100101011010111000000101110001111011010101222121111121211212211212111121122221112122212222222212112221112211221111111111111", "positions_angstrom": [[4.136, 7.156, 6.688], [6.638, 8.101, 12.875], [5.816, 2.759, 10.079], [8.192, 3.64, 9.007], [0.783, 10.255, 6.34], [3.46, 0.611, 9.373], [5.888, 6.121, 8.907], [4.416, 6.201, 11.923], [10.328, 5.417, 8.285], [1.398, 2.364, 6.834], [1.23, 7.497, 6.26], [5.045, 9.699, 14.747], [9.623, 8.566, 12.223], [1.045, 3.868, 6.41], [3.151, 2.62, 10.792], [9.166, 0.664, 9.206], [3.33, 0.616, 7.765], [4.938, 7.411, 9.304], [5.515, 6.814, 12.99], [4.761, 0.127, 7.226], [7.776, 1.935, 11.324], [6.004, 5.445, 16.895], [5.347, 4.935, 7.885], [3.035, 0.246, 12.044], [4.253, 4.158, 8.794], [3.6, 8.954, 17.715], [7.31, 9.97, 7.442], [1.233, 6.638, 10.398], [8.868, 7.52, 11.296], [4.71, 5.647, 6.569], [7.354, 3.184, 10.377], [0.608, 2.029, 8.215], [0.932, 1.259, 5.705], [1.15, 0.636, 10.37], [3.703, 7.352, 8.247], [4.609, 4.716, 11.376], [5.804, 9.42, 7.51], [5.093, 3.036, 15.598], [8.176, 4.832, 12.721], [8.168, 1.87, 7.06], [10.496, 1.508, 9.641], [9.794, 10.191, 6.937], [9.319, 0.884, 13.13], [5.798, 9.411, 13.296], [2.954, 6.257, 12.596], [0.265, 6.257, 5.816], [1.03, 7.616, 7.889], [5.348, 8.243, 6.442], [2.071, 10.156, 7.359], [5.714, 8.797, 9.014], [7.937, 3.423, 7.433], [10.244, 2.63, 10.736], [8.584, 0.428, 7.684], [2.697, 1.015, 10.704], [4.4, 3.521, 10.276], [1.413, 6.045, 11.911], [6.418, 3.913, 7.256], [10.377, 4.962, 6.723], [2.784, 7.264, 5.832], [4.409, 7.339, 10.797], [0.377, 6.889, 15.714], [7.327, 4.444, 11.4], [10.088, 3.779, 16.422], [0.256, 6.779, 9.054], [6.289, 1.999, 15.354], [7.275, 7.964, 11.394], [2.973, 2.084, 7.136], [9.39, 7.392, 9.758], [0.846, 8.879, 5.489], [9.026, 6.097, 12.164], [8.918, 4.305, 6.478], [8.239, 1.968, 12.863], [3.607, 0.384, 22.447], [10.227, 7.382, 20.983], [6.093, 2.132, 20.683], [7.152, 5.677, 18.59], [6.091, 5.632, 20.69], [8.99, 9.622, 15.129], [5.734, 0.464, 15.52], [7.026, 3.712, 18.853], [1.616, 4.386, 14.433], [7.299, 5.038, 14.056], [0.842, 9.13, 20.691], [1.826, 0.617, 18.893], [0.84, 5.633, 20.696], [1.035, 2.818, 15.45], [9.186, 1.572, 18.054], [2.314, 2.133, 22.075], [5.592, 9.141, 17.872], [8.856, 3.881, 22.452], [8.817, 2.138, 20.487], [0.838, 6.847, 13.224], [10.053, 1.353, 15.676], [3.57, 2.139, 20.491], [5.482, 0.509, 18.86], [10.227, 3.882, 20.98], [9.967, 8.15, 14.147], [5.505, 8.423, 15.757], [2.257, 2.568, 18.797], [7.231, 1.76, 18.626], [6.092, 9.131, 20.688], [8.821, 6.052, 17.728], [0.766, 3.948, 18.851], [3.568, 9.13, 20.494], [3.605, 3.882, 22.449], [8.814, 5.631, 20.495], [2.313, 5.631, 22.08], [1.889, 9.117, 18.615], [0.784, 7.259, 18.833], [9.272, 10.31, 16.966], [2.313, 9.13, 22.078], [2.115, 6.15, 14.849], [8.856, 0.385, 22.442], [8.854, 7.382, 22.453], [7.562, 9.13, 22.076], [5.922, 7.402, 18.817], [10.23, 0.382, 20.974], [6.415, 3.881, 22.501], [3.564, 5.631, 20.493], [7.564, 2.133, 22.072], [3.604, 7.381, 22.448], [4.98, 0.383, 20.977], [6.417, 0.384, 22.501], [1.164, 3.88, 22.507], [0.324, 5.724, 17.611], [7.562, 5.631, 22.078], [9.153, 3.467, 13.028], [4.079, 4.324, 16.748], [1.167, 0.383, 22.501], [1.164, 7.384, 22.511], [6.414, 7.382, 22.504], [0.74, 9.762, 14.086], [1.33, 1.905, 13.534], [7.497, 9.96, 17.78], [4.976, 3.882, 20.976], [8.816, 9.128, 20.493], [0.372, 9.405, 17.419], [2.296, 5.451, 16.815], [0.842, 2.134, 20.688], [4.977, 7.38, 20.977], [6.997, 2.107, 13.891], [6.129, 6.33, 15.092], [4.08, 3.722, 18.633], [4.194, 5.8, 15.086], [9.942, 0.283, 14.386], [7.621, 7.628, 14.081], [2.52, 2.695, 16.766], [9.174, 2.499, 16.676], [3.479, 9.978, 14.562], [0.424, 2.985, 12.297], [7.432, 2.196, 16.526], [1.093, 4.513, 11.891], [2.174, 0.158, 13.542]]}, "structure_after_r2SCAN": {"cell_angstrom": [10.5, 10.5, 28.0], "elements": "Si Si O O Si O O Si O Si Si Si O O O O Si Si O O O O Si O O O O O Si O Si O O O O O Si O Si O Si O O O O O O O O O Si O Si Si Si Si O Si O O O O O Si Si O O O O O O Si O Hf O Hf O O O O O O O O O Hf O Hf Hf O O O O O O Hf Hf O Hf Hf O O O O O O Hf Hf O Hf Hf Hf O O Hf O Hf O O Hf O Hf O O Hf Hf O Hf O O O O O O Hf O O O O Hf O Hf O O Be O O Be O Al O O Al", "tags": "011000010001101000101101010110100101011010111000000101110001111011010101222121111121211212211212111121122221112122212222222212112221112211221111111111111", "positions_angstrom": [[4.136, 7.156, 6.688], [6.706, 8.25, 12.808], [5.815, 2.806, 10.123], [8.192, 3.64, 9.007], [0.783, 10.255, 6.34], [3.46, 0.611, 9.373], [5.888, 6.121, 8.907], [4.456, 6.275, 11.933], [10.328, 5.417, 8.285], [1.398, 2.364, 6.834], [1.23, 7.497, 6.26], [5.179, 9.868, 14.722], [9.714, 8.666, 12.147], [1.045, 3.868, 6.41], [3.157, 2.653, 10.789], [9.166, 0.664, 9.206], [3.33, 0.616, 7.765], [4.938, 7.411, 9.304], [5.593, 6.95, 12.933], [4.761, 0.127, 7.226], [7.809, 1.989, 11.313], [6.155, 5.664, 16.841], [5.347, 4.935, 7.885], [3.115, 0.266, 12.006], [4.253, 4.158, 8.794], [3.835, 9.334, 17.633], [7.31, 9.97, 7.442], [1.23, 6.616, 10.395], [8.917, 7.633, 11.237], [4.71, 5.647, 6.569], [7.355, 3.23, 10.378], [0.608, 2.029, 8.215], [0.932, 1.259, 5.705], [1.154, 0.684, 10.407], [3.703, 7.352, 8.247], [4.604, 4.779, 11.388], [5.804, 9.42, 7.51], [5.247, 3.21, 15.545], [8.23, 4.942, 12.657], [8.168, 1.87, 7.06], [10.495, 1.525, 9.638], [9.794, 10.191, 6.937], [9.518, 1.082, 13.04], [5.898, 9.574, 13.256], [2.989, 6.364, 12.602], [0.265, 6.257, 5.816], [1.03, 7.616, 7.889], [5.348, 8.243, 6.442], [2.071, 10.156, 7.359], [5.714, 8.797, 9.014], [7.937, 3.423, 7.433], [10.272, 2.709, 10.678], [8.584, 0.428, 7.684], [2.716, 1.048, 10.695], [4.4, 3.567, 10.294], [1.44, 6.068, 11.918], [6.418, 3.913, 7.256], [10.377, 4.962, 6.723], [2.784, 7.264, 5.832], [4.408, 7.384, 10.789], [0.513, 7.099, 15.678], [7.339, 4.508, 11.381], [10.271, 3.948, 16.337], [0.256, 6.779, 9.054], [6.429, 2.154, 15.344], [7.339, 8.112, 11.333], [2.973, 2.084, 7.136], [9.416, 7.471, 9.701], [0.846, 8.879, 5.489], [9.062, 6.19, 12.053], [8.918, 4.305, 6.478], [8.337, 2.084, 12.823], [3.967, 0.712, 22.376], [10.587, 7.709, 20.912], [6.453, 2.46, 20.612], [7.333, 5.98, 18.486], [6.45, 5.959, 20.619], [9.14, 9.806, 15.057], [5.868, 0.614, 15.554], [7.258, 4.024, 18.799], [1.904, 4.548, 14.474], [7.392, 5.184, 14.007], [1.202, 9.458, 20.62], [2.016, 0.909, 18.884], [1.199, 5.96, 20.625], [1.214, 2.989, 15.394], [9.408, 1.768, 17.959], [2.674, 2.46, 22.004], [5.838, 9.446, 17.773], [9.215, 4.208, 22.381], [9.176, 2.465, 20.416], [0.848, 6.888, 13.208], [10.183, 1.536, 15.572], [3.929, 2.467, 20.42], [5.827, 0.83, 18.778], [10.586, 4.209, 20.909], [10.068, 8.309, 14.075], [5.658, 8.591, 15.699], [2.486, 2.866, 18.761], [7.51, 2.09, 18.586], [6.452, 9.458, 20.617], [8.995, 6.339, 17.623], [0.977, 4.245, 18.802], [3.927, 9.457, 20.423], [3.965, 4.209, 22.378], [9.173, 5.958, 20.424], [2.673, 5.958, 22.009], [2.122, 9.432, 18.515], [0.937, 7.592, 18.762], [9.512, 10.495, 16.886], [2.672, 9.458, 22.007], [2.258, 6.361, 14.796], [9.215, 0.712, 22.371], [9.214, 7.709, 22.382], [7.922, 9.458, 22.005], [6.129, 7.706, 18.742], [10.59, 0.71, 20.904], [6.774, 4.208, 22.43], [3.924, 5.958, 20.422], [7.924, 2.46, 22.001], [3.964, 7.708, 22.377], [5.34, 0.71, 20.906], [6.776, 0.711, 22.43], [1.524, 4.208, 22.436], [0.51, 6.032, 17.557], [7.922, 5.958, 22.007], [9.206, 3.588, 12.966], [4.216, 4.548, 16.644], [1.527, 0.71, 22.43], [1.524, 7.711, 22.44], [6.774, 7.71, 22.433], [0.869, 9.891, 13.998], [1.482, 2.026, 13.497], [7.764, 10.045, 17.664], [5.336, 4.209, 20.905], [9.176, 9.455, 20.422], [0.732, 9.717, 17.198], [2.468, 5.75, 16.784], [1.202, 2.461, 20.617], [5.336, 7.707, 20.906], [7.119, 2.171, 13.874], [6.271, 6.521, 15.034], [4.261, 4.022, 18.53], [4.339, 6.012, 15.023], [10.097, 0.447, 14.31], [7.724, 7.793, 13.998], [2.672, 2.923, 16.738], [9.363, 2.667, 16.558], [3.615, 10.162, 14.552], [0.463, 2.986, 12.249], [7.596, 2.406, 16.478], [1.16, 4.531, 11.965], [2.307, 0.294, 13.52]]}, "run_times": ["melt and quench of 2 cells with the learned potential PET-MAD, 64 runs (153 atoms): 2,022 to 5,559 s each on 4 vCPUs (AMD EPYC, Intel Xeon).", "r²SCAN relaxation, 128 runs (153 atoms): 87 to 717 s each on 16 vCPUs (AMD EPYC, Intel Xeon).", "HSE06 single point, 4 runs (153 atoms): 352 to 826 s each on 16 vCPUs (AMD EPYC, Intel Xeon)."]}